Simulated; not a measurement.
{"formula": "Ca3PtAu2", "space_group": "Cmmm", "property": "plasma frequency and Fermi velocity", "method": {"name": "r²SCAN", "program": "The DFT code and BoltzTraP2 26.3.1", "known_error": "In our tests on 28 metals, its plasma frequencies missed the measured ones by 13% in the median and were mostly too high, most of all in the magnets Fe and FeSn, at 1.7 and 2.6 times the measured."}, "notes": ["BoltzTraP2 interpolated the bands from 2290 irreducible k-points. The sums over the Fermi surface are at 300 K, without spin–orbit coupling. The plasma frequency is Drude's, unscreened. All electrons are taken to have one mean free path λ, which isn't calculated. Correlations that make electrons heavier are left out."], "structure": {"cell": {"a": 5.019, "b": 15.064, "c": 7.161}, "sites": [["Ca", "4k", 0, 0, 0.244], ["Ca", "8n", 0, 0.3304, 0.2401], ["Pt", "4i", 0, 0.1647, 0], ["Au", "2b", 0.5, 0, 0], ["Au", "2c", 0.5, 0, 0.5], ["Au", "4j", 0, 0.1661, 0.5]], "relaxed_in": "r²SCAN", "starting_structure": "a calculated one from the Alexandria database"}, "values": {"plasma_frequency_eV": 5.65, "rms_fermi_velocity_1e5_m_per_s": 6.95, "resistivity_times_mean_free_path_1e-16_ohm_m2": 11.8, "lowest_plasma_frequency_eV": 5.58, "highest_plasma_frequency_eV": 5.74, "resistivity_times_mean_free_path_along_best_axis_1e-16_ohm_m2": 11.1, "resistivity_times_mean_free_path_along_worst_axis_1e-16_ohm_m2": 12.3}, "ground_state": {"method": "r²SCAN", "program": "dft", "energy_above_hull_meV_per_atom": 40, "magnetic_order": "none"}, "notes_on_the_results": {"notes": ["The plasma frequency is 5.74 eV along c, 5.63 along b and 5.58 along a, with a root mean square of 5.65. On their own k-mesh, these sums have 0.57 states per eV and atom at the Fermi level.", "The resistivity times λ is 11.1 × 10⁻¹⁶ Ω m² along c, 12.2 along b and 12.3 along a, with a harmonic mean of 11.8."]}, "run_times": {"this_property": ["r²SCAN single point with band energies, 11 runs (12 atoms, 160 k-points): from 12 s (bands at 60 k-points) to 36 s (bands at 910 k-points) on 16 vCPUs (AMD EPYC), summing to 4.5 min.", "BoltzTraP2, band interpolation and Boltzmann transport, 5 runs (12 atoms, 7 bands): from 8 s (144 irreducible k-points) to 41 s (2,290 irreducible k-points) on 4 vCPUs (AMD EPYC), summing to 79 s.", "Together these used 78 vCPU-minutes."]}}